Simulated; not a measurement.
{"material": "amorphous SiO₂/largely crystalline HfO₂ with an oxide layer of 75% Ca and 25% Sr", "family": "dipole layers between amorphous silica and largely crystalline hafnia", "design": {"dopant": "Sr", "codopant": "Ca", "share": 75}, "added_cations_1e14_per_cm2": {"Ca": 5.44, "Sr": 1.81}, "method": "Learned potentials made this structure. NEP89 quenched the two films, and PET-MAD relaxed them, and then, with every mass set to 25 u, melted the middle of the stack at 5000 K, held it at 3200 K for 4.5 ps, cooled it to 1400 K in 9 ps and then to 100 K, and relaxed it. r²SCAN at 500 eV (PAW, Γ point, dipole correction) then relaxed it for up to 12 steps, towards 0.12 eV/Å. Atoms tagged 0 stayed where the potentials put them, and those tagged 2 moved as one body. The undoped stacks' and crystalline oxides' values were calculated beforehand in the DFT code, with the same PAW files. A threshold shift is the vacuum step of a blank, which is the same stack with a layer of HfO₂, less this stack's.", "check_against_measurements": "This method missed its check: for six elements, differences between mean shifts were 0.32 V off, where 0.25 was allowed and predicting no change gives 0.44. That supports a large change's direction, and not its size. The other quantities are unchecked. No measured shift was compared for Ca. Measured with Sr alone, in other stacks: the most negative of five caps of unknown dose (Kirsch et al., Applied Physics Letters, 2008), whose shifts were 0.25 to 0.6 V in size (Sivasubramani et al., VLSI Symposium 2007).", "limits": "There is no silicon channel, gate metal or fixed charge, and the layer was put at the interface by hand. The potentials have no explicit long-range electrostatics. PET-MAD's energies favour large dipoles more than r²SCAN's do, so it probably exaggerates differences between layers. The slab's free faces can set its gap. The melt's height is fixed by an assumed volume for each oxide, which the added thickness mostly repeats.", "note": "This is one small glass. Its step scatters from glass to glass by 0.6 to 1.2 V, depending on the layer, so only the mean of many is a prediction. A state's shares are as the DFT code divides it among the atoms, and another division would give other shares.", "zero_of_the_shifts": "The blank only adds HfO₂ to HfO₂, which should shift nothing, yet its vacuum step lies 0.26 ± 0.05 V from that of the stack with no layer, for an unknown cause. So the zero of these shifts is unsure by about that much, and those from the blank were mostly more negative than the measured ones.", "threshold_shift_of_all_cells_V": {"mean": -0.994, "standard_error": 0.088, "cells": 128, "mean_from_the_stack_with_no_layer": -0.729}, "r2SCAN": {"vacuum_step_hafnia_less_silica_eV": -0.279, "slab_gap_eV": 4.266, "highest_filled_state_shares": {"O": 0.95, "Si": 0.0, "Hf": 0.05, "Ca": 0.0, "Sr": 0.0}, "lowest_empty_state_shares": {"O": 0.63, "Si": 0.12, "Hf": 0.07, "Ca": 0.12, "Sr": 0.07}, "threshold_shift_V": -1.086, "largest_force_left_eV_per_angstrom": 0.349, "dopants": {"Ca": {"effective_coordination_number": 4.77, "oxygen_bond_angstrom": 2.36, "share_of_its_oxygens_on_Si": 0.52, "share_of_its_oxygens_on_Hf": 0.64}, "Sr": {"effective_coordination_number": 4.23, "oxygen_bond_angstrom": 2.413, "share_of_its_oxygens_on_Si": 0.8, "share_of_its_oxygens_on_Hf": 0.3}}, "Si_O_Si_bridges": 40, "oxygens_on_one_Si": 16, "O_O_bonds": 0}, "structure_from_the_learned_potentials": {"cell_angstrom": [10.5, 10.5, 29.0], "elements": "O O O O O Si Si O Si Si Si Si O O O O O O Si O O O Si O Si Si O Si Si O O O O O O Si O O O O Si O O O O Si Si Si O O O Si Si Si O O O O O O O Si O O O Si O O Si Si O O Hf O O O Hf Hf O O O O Hf O O Hf O O Hf O Hf O O O Hf O O O O O Hf Hf O O O O O O O Hf O O O O O O O Hf Hf Hf Hf O O O O O Hf O O Hf Hf O O Hf Hf O O Hf Hf O Hf Hf O O O O Ca Ca Ca Ca O Ca Sr O O O Ca Sr O O", "tags": "0001110111010010110000111011001110100011000101001010110000100111100011111221121121211121112222111222211222222112111211222111222222121121121112211111111111111111", "positions_angstrom": [[0.65, 7.372, 8.729], [7.923, 1.244, 8.958], [8.606, 9.774, 5.945], [2.92, 2.862, 13.209], [2.927, 8.885, 10.384], [7.8, 6.892, 10.078], [7.054, 9.508, 6.387], [5.435, 9.631, 12.347], [8.031, 2.853, 9.321], [6.549, 3.144, 11.984], [3.577, 5.791, 7.32], [2.893, 7.748, 11.628], [9.646, 9.429, 8.252], [1.666, 3.479, 5.393], [9.033, 7.926, 10.273], [0.365, 2.667, 7.491], [0.657, 2.26, 12.14], [0.527, 4.999, 9.936], [6.63, 6.561, 7.123], [2.725, 1.775, 7.014], [2.504, 6.864, 6.72], [7.392, 6.573, 8.567], [2.223, 2.382, 11.825], [2.617, 0.865, 11.25], [5.07, 6.83, 16.3], [6.426, 0.661, 8.695], [5.635, 0.412, 10.057], [9.774, 4.602, 10.886], [10.016, 9.482, 6.684], [9.395, 3.806, 5.62], [9.346, 3.1, 10.25], [8.386, 5.498, 10.667], [5.546, 1.854, 12.222], [0.58, 0.2, 6.501], [10.031, 4.785, 12.422], [1.262, 1.297, 7.504], [8.175, 3.65, 7.933], [7.003, 2.709, 5.694], [6.808, 3.147, 10.341], [2.52, 6.199, 11.177], [0.353, 3.848, 6.344], [1.536, 0.612, 8.932], [5.041, 6.431, 7.411], [6.029, 4.573, 12.418], [3.737, 4.37, 6.574], [5.887, 8.053, 12.222], [5.783, 1.675, 6.003], [3.136, 2.977, 6.009], [1.321, 6.614, 17.962], [4.432, 2.27, 5.276], [1.952, 8.19, 12.794], [7.929, 3.869, 6.346], [2.138, 5.03, 10.118], [2.006, 10.241, 10.265], [6.676, 9.743, 7.96], [6.801, 7.912, 6.218], [5.627, 1.62, 7.637], [6.175, 0.134, 5.561], [6.54, 7.558, 10.811], [0.434, 5.36, 6.961], [0.163, 8.031, 6.268], [10.249, 8.532, 9.448], [0.484, 9.564, 10.519], [8.944, 6.012, 17.806], [4.399, 7.371, 12.219], [0.928, 6.899, 7.174], [2.892, 5.455, 8.751], [7.207, 5.324, 6.236], [6.118, 0.422, 11.629], [1.985, 3.056, 17.527], [2.596, 3.571, 10.704], [2.867, 3.031, 16.208], [1.2, 5.175, 19.474], [1.443, 0.142, 21.711], [10.187, 8.247, 23.722], [10.254, 9.381, 19.727], [7.922, 1.931, 14.772], [3.19, 1.558, 22.195], [10.059, 4.083, 19.693], [1.901, 9.15, 18.565], [6.691, 0.188, 23.666], [6.832, 6.596, 20.027], [10.188, 6.807, 22.198], [3.574, 7.56, 16.247], [2.659, 3.766, 18.882], [10.255, 7.976, 18.296], [4.938, 7.921, 21.908], [0.735, 4.12, 17.365], [9.38, 4.387, 16.618], [10.126, 1.302, 20.13], [4.939, 9.394, 23.296], [8.45, 5.393, 21.712], [3.189, 0.189, 23.668], [8.436, 7.919, 21.91], [6.95, 2.277, 18.047], [3.185, 1.04, 20.063], [3.056, 6.445, 19.987], [6.685, 8.247, 23.724], [4.939, 2.672, 21.904], [6.691, 5.437, 23.667], [4.939, 4.144, 23.295], [1.306, 0.327, 19.577], [10.179, 6.662, 20.057], [10.192, 5.438, 23.672], [3.189, 5.439, 23.669], [3.19, 8.249, 23.722], [8.45, 0.141, 21.712], [1.442, 5.391, 21.712], [10.191, 0.187, 23.669], [0.098, 0.615, 16.134], [7.593, 3.288, 16.333], [8.44, 2.67, 21.909], [6.674, 9.494, 19.9], [5.21, 1.395, 17.919], [6.998, 4.025, 19.002], [1.439, 7.92, 21.911], [5.312, 5.739, 15.198], [6.483, 7.96, 18.603], [3.188, 6.809, 22.197], [6.687, 6.808, 22.198], [1.44, 9.394, 23.297], [9.003, 0.249, 14.826], [8.473, 1.006, 17.864], [1.294, 1.529, 17.813], [4.944, 0.145, 21.711], [10.191, 2.997, 23.719], [8.44, 9.393, 23.297], [6.688, 2.998, 23.721], [1.442, 2.67, 21.908], [1.442, 4.143, 23.296], [8.512, 10.418, 19.596], [3.192, 2.998, 23.721], [1.702, 0.34, 15.126], [3.116, 7.607, 18.324], [6.688, 1.56, 22.196], [4.618, 8.96, 18.699], [7.862, 2.901, 12.982], [8.443, 4.143, 23.296], [5.021, 0.259, 19.565], [6.766, 1.453, 20.02], [8.48, 5.245, 19.65], [10.191, 1.556, 22.195], [4.94, 5.394, 21.71], [4.982, 6.377, 17.926], [7.676, 0.305, 11.861], [6.882, 7.648, 13.398], [3.773, 1.492, 14.966], [7.947, 5.545, 13.432], [9.608, 0.953, 11.322], [4.79, 4.768, 19.536], [9.597, 5.284, 14.996], [7.192, 9.327, 14.941], [1.663, 8.402, 15.049], [6.266, 0.966, 15.038], [8.327, 8.674, 18.268], [9.927, 2.536, 15.548], [0.609, 3.62, 13.979], [4.04, 5.114, 13.355], [10.469, 9.143, 16.64], [6.26, 7.957, 16.483]]}, "structure_after_r2SCAN": {"cell_angstrom": [10.5, 10.5, 29.0], "elements": "O O O O O Si Si O Si Si Si Si O O O O O O Si O O O Si O Si Si O Si Si O O O O O O Si O O O O Si O O O O Si Si Si O O O Si Si Si O O O O O O O Si O O O Si O O Si Si O O Hf O O O Hf Hf O O O O Hf O O Hf O O Hf O Hf O O O Hf O O O O O Hf Hf O O O O O O O Hf O O O O O O O Hf Hf Hf Hf O O O O O Hf O O Hf Hf O O Hf Hf O O Hf Hf O Hf Hf O O O O Ca Ca Ca Ca O Ca Sr O O O Ca Sr O O", "tags": "0001110111010010110000111011001110100011000101001010110000100111100011111221121121211121112222111222211222222112111211222111222222121121121112211111111111111111", "positions_angstrom": [[0.65, 7.372, 8.729], [7.923, 1.244, 8.958], [8.606, 9.774, 5.945], [2.885, 2.708, 13.319], [2.893, 8.956, 10.377], [7.791, 6.87, 10.09], [7.054, 9.508, 6.387], [5.398, 9.652, 12.3], [8.046, 2.834, 9.32], [6.454, 3.2, 11.832], [3.577, 5.791, 7.32], [2.825, 7.832, 11.625], [9.646, 9.429, 8.252], [1.666, 3.479, 5.393], [9.026, 7.901, 10.269], [0.365, 2.667, 7.491], [0.564, 2.394, 12.268], [0.498, 4.947, 9.885], [6.63, 6.561, 7.123], [2.725, 1.775, 7.014], [2.504, 6.864, 6.72], [7.392, 6.573, 8.567], [2.125, 2.408, 11.937], [2.448, 0.913, 11.298], [3.886, 6.945, 16.08], [6.426, 0.661, 8.695], [5.518, 0.434, 9.988], [9.786, 4.572, 10.905], [10.016, 9.482, 6.684], [9.395, 3.806, 5.62], [9.313, 3.076, 10.313], [8.385, 5.467, 10.664], [5.538, 1.863, 12.19], [0.58, 0.2, 6.501], [10.085, 4.887, 12.421], [1.262, 1.297, 7.504], [8.175, 3.65, 7.933], [7.003, 2.709, 5.694], [6.742, 3.177, 10.217], [2.405, 6.305, 11.114], [0.353, 3.848, 6.344], [1.536, 0.612, 8.932], [5.041, 6.431, 7.411], [5.894, 4.616, 12.262], [3.737, 4.37, 6.574], [5.82, 8.065, 12.312], [5.783, 1.675, 6.003], [3.136, 2.977, 6.009], [0.187, 6.652, 17.708], [4.432, 2.27, 5.276], [1.838, 8.276, 12.755], [7.929, 3.869, 6.346], [2.094, 5.071, 10.112], [1.935, 10.275, 10.282], [6.676, 9.743, 7.96], [6.801, 7.912, 6.218], [5.627, 1.62, 7.637], [6.175, 0.134, 5.561], [6.588, 7.465, 10.967], [0.434, 5.36, 6.961], [0.163, 8.031, 6.268], [10.234, 8.536, 9.45], [0.426, 9.581, 10.534], [7.887, 6.072, 17.523], [4.32, 7.416, 12.182], [0.928, 6.899, 7.174], [2.892, 5.455, 8.751], [7.207, 5.324, 6.236], [6.043, 0.423, 11.538], [1.056, 3.038, 17.412], [2.558, 3.678, 10.88], [1.848, 2.98, 16.029], [0.13, 5.215, 19.231], [0.306, 0.154, 21.42], [9.05, 8.259, 23.43], [9.062, 9.383, 19.446], [7.351, 2.007, 14.586], [2.053, 1.57, 21.903], [8.951, 4.11, 19.33], [0.674, 9.215, 18.215], [5.555, 0.2, 23.374], [5.7, 6.577, 19.714], [9.051, 6.819, 21.906], [2.391, 7.658, 16.043], [1.701, 3.754, 18.753], [9.094, 7.97, 18.029], [3.802, 7.933, 21.616], [-0.124, 4.156, 17.23], [8.59, 4.511, 16.41], [9.0, 1.323, 19.834], [3.803, 9.406, 23.005], [7.314, 5.405, 21.42], [2.053, 0.201, 23.376], [7.3, 7.931, 21.618], [5.892, 2.226, 17.46], [2.061, 1.051, 19.787], [1.908, 6.504, 19.722], [5.549, 8.259, 23.432], [3.802, 2.685, 21.613], [5.554, 5.45, 23.375], [3.803, 4.156, 23.003], [0.167, 0.32, 19.353], [9.05, 6.664, 19.775], [9.056, 5.45, 23.38], [2.053, 5.451, 23.378], [2.054, 8.261, 23.43], [7.314, 0.153, 21.42], [0.305, 5.403, 21.421], [9.055, 0.199, 23.378], [-0.638, 0.541, 15.929], [6.883, 3.46, 16.015], [7.303, 2.682, 21.618], [5.546, 9.521, 19.634], [4.057, 1.385, 17.522], [5.942, 3.969, 18.541], [0.302, 7.932, 21.619], [4.093, 5.752, 15.101], [5.301, 8.004, 18.359], [2.051, 6.821, 21.905], [5.55, 6.82, 21.906], [0.303, 9.406, 23.005], [8.396, 0.325, 14.484], [7.439, 0.994, 17.547], [0.32, 1.54, 17.631], [3.808, 0.158, 21.42], [9.055, 3.009, 23.427], [7.303, 9.405, 23.005], [5.551, 3.01, 23.429], [0.306, 2.682, 21.616], [0.305, 4.155, 23.005], [7.36, 10.481, 19.305], [2.055, 3.01, 23.429], [0.911, 0.155, 14.94], [1.949, 7.694, 18.077], [5.552, 1.572, 21.904], [3.439, 9.039, 18.477], [7.755, 3.007, 12.834], [7.306, 4.155, 23.004], [3.909, 0.343, 19.266], [5.654, 1.488, 19.615], [7.338, 5.209, 19.335], [9.054, 1.569, 21.903], [3.804, 5.406, 21.419], [3.808, 6.492, 17.705], [7.604, 0.31, 11.62], [6.719, 7.675, 13.566], [3.153, 1.333, 15.245], [7.844, 5.622, 13.138], [9.587, 0.873, 11.814], [3.78, 4.797, 19.24], [9.184, 5.474, 14.897], [6.876, 9.265, 15.454], [0.537, 8.128, 14.643], [5.724, 1.172, 15.374], [7.144, 8.721, 17.867], [9.225, 2.55, 15.405], [0.386, 3.647, 14.187], [3.761, 5.01, 13.002], [9.292, 9.089, 16.282], [5.062, 8.08, 16.242]]}, "run_times": ["melt and quench of 2 cells with the learned potential PET-MAD, 64 runs (160 atoms): 1,913 to 5,039 s each on 4 vCPUs (AMD EPYC, Intel Xeon).", "r²SCAN relaxation, 128 runs (160 atoms): 140 to 830 s each on 16 vCPUs (AMD EPYC, Intel Xeon).", "HSE06 single point, 4 runs (160 atoms): 437 to 638 s each on 16 vCPUs (AMD EPYC)."]}